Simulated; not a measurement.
{"series": "Capture at the levels of Ir_Zr in monoclinic ZrO₂", "what_changes": "the charge", "about": "These values are gathered from the members' own records, and the series may have further members that aren't given here. A pair of members is compared in the methods that have both. The methods disagree on it if two put it in opposite orders, each by more than any stated margin, and it's otherwise too close to tell if one is within that margin. Signs are counted likewise. A percentage is null where the mean size is within the margin. Agreement between methods doesn't show that they're right.", "quantities": [{"quantity": "the level above the valence band, in eV", "methods_and_checks": ["DFT, in supercells of 120 to 224 sites, with the screened hybrid HSE06, r²SCAN with 1/ε∞ of exact exchange (DD-r²SCAN), the middle-range hybrid HISS and plain r²SCAN. Each has its own band edges and its own curves, along the line between the two charges' minima. A small v is a vacancy. HSE06's levels passed their lab check, missing 55 measured ones, mostly in Si, Ge and GaN, by 0.13 eV on average (10% of the gap), while HISS's and r²SCAN's failed it. HSE06's differences within a host missed by 0.14 eV, nearly their own mean size, its only three in oxides were about 0.4 eV too shallow, and no gate oxide or silicon nitride was checked."], "members": [{"member": "(+3/+2)", "note": "Its own record has further notes. It's outside the gap in r²SCAN.", "HSE06": 0.29, "DD-r²SCAN": 0.69, "r²SCAN": -0.31}, {"member": "(+2/+1)", "note": "Its own record has further notes.", "HSE06": 1.1, "DD-r²SCAN": 1.41, "HISS": 1.33}, {"member": "(+1/0)", "note": "Its own record has further notes.", "HSE06": 1.75, "DD-r²SCAN": 2.08, "HISS": 2.08, "r²SCAN": 1.23}, {"member": "(0/-1)", "HSE06": 2.6, "DD-r²SCAN": 2.97, "HISS": 3.1, "r²SCAN": 2.01}, {"member": "(-1/-2)", "note": "-2 is never the stable charge. Its own record has further notes.", "HSE06": 4.5, "DD-r²SCAN": 4.81, "HISS": 5.19, "r²SCAN": 3.69}, {"member": "(-2/-3)", "note": "-2 is never the stable charge.", "HSE06": 3.92, "DD-r²SCAN": 4.4, "HISS": 4.77, "r²SCAN": 3.12}, {"member": "(-4/-5)", "note": "-4 is never the stable charge. Its own record has further notes. In Ir_Zr(-4), Ir has left its site. In Ir_Zr(-5), Ir has left its site.", "HSE06": 4.37, "DD-r²SCAN": 4.83, "HISS": 5.22, "r²SCAN": 3.55}]}, {"quantity": "the mean of the two charges' relaxation energies, in eV", "methods_and_checks": ["DFT, in supercells of 120 to 224 sites, with the screened hybrid HSE06, r²SCAN with 1/ε∞ of exact exchange (DD-r²SCAN), the middle-range hybrid HISS and plain r²SCAN. Each has its own band edges and its own curves, along the line between the two charges' minima. A small v is a vacancy. These missed their lab check: 20 in HSE06, mostly in GaN, were too large by 0.17 eV on average (53% of their mean), as an offset and not a factor, though changes within a host were good to 28%."], "members": [{"member": "(+3/+2)", "note": "Its own record has further notes. HSE06's, DD-r²SCAN's and r²SCAN's rest on an extended curve.", "HSE06": 1.11, "DD-r²SCAN": 1.2, "HISS": 1.32, "r²SCAN": 0.88}, {"member": "(+2/+1)", "note": "Its own record has further notes.", "HSE06": 0.85, "DD-r²SCAN": 0.86, "HISS": 0.92, "r²SCAN": 0.71}, {"member": "(+1/0)", "note": "Its own record has further notes.", "HSE06": 0.85, "DD-r²SCAN": 0.88, "HISS": 0.94, "r²SCAN": 0.74}, {"member": "(0/-1)", "HSE06": 0.82, "DD-r²SCAN": 0.84, "HISS": 0.89, "r²SCAN": 0.76}, {"member": "(-1/-2)", "note": "-2 is never the stable charge. Its own record has further notes. HSE06's, DD-r²SCAN's, HISS's and r²SCAN's rest on an extended curve.", "HSE06": 2.4, "DD-r²SCAN": 2.54, "HISS": 2.56}, {"member": "(-2/-3)", "note": "-2 is never the stable charge.", "HSE06": 0.88, "DD-r²SCAN": 0.93, "HISS": 1.03, "r²SCAN": 0.76}, {"member": "(-4/-5)", "note": "-4 is never the stable charge. Its own record has further notes. In Ir_Zr(-4), Ir has left its site. In Ir_Zr(-5), Ir has left its site.", "HSE06": 1.03, "HISS": 1.07, "r²SCAN": 0.95}]}, {"quantity": "the classical barrier to capturing an electron, in eV, where the level is in the gap and the curves give one under 2.5", "methods_and_checks": ["DFT, in supercells of 120 to 224 sites, with the screened hybrid HSE06, r²SCAN with 1/ε∞ of exact exchange (DD-r²SCAN), the middle-range hybrid HISS and plain r²SCAN. Each has its own band edges and its own curves, along the line between the two charges' minima. A small v is a vacancy. These missed their lab check: half of 16 in HSE06 were 0.12 to 2.3 eV where the measured activation energy is under 0.09, so a high one doesn't show that the real capture is slow."], "members": [{"member": "(+3/+2)", "note": "Its own record has further notes. HSE06's is over 2.5."}, {"member": "(+2/+1)", "note": "Its own record has further notes. HSE06's is over 2.5."}, {"member": "(+1/0)", "note": "Its own record has further notes. HSE06's and r²SCAN's rest on an extended curve."}, {"member": "(0/-1)"}, {"member": "(-1/-2)", "note": "-2 is never the stable charge. Its own record has further notes. HSE06's, HISS's and r²SCAN's rest on an extended curve."}, {"member": "(-2/-3)", "note": "-2 is never the stable charge.", "HSE06": 0.06, "HISS": 0.02, "r²SCAN": 0.03}, {"member": "(-4/-5)", "note": "-4 is never the stable charge. Its own record has further notes. In Ir_Zr(-4), Ir has left its site. In Ir_Zr(-5), Ir has left its site.", "HSE06": 0.0, "DD-r²SCAN": 0.01, "HISS": 0.0, "r²SCAN": 0.03}]}, {"quantity": "the classical barrier to capturing a hole, in eV, where the level is in the gap and the curves give one under 2.5", "methods_and_checks": ["DFT, in supercells of 120 to 224 sites, with the screened hybrid HSE06, r²SCAN with 1/ε∞ of exact exchange (DD-r²SCAN), the middle-range hybrid HISS and plain r²SCAN. Each has its own band edges and its own curves, along the line between the two charges' minima. A small v is a vacancy. These missed their lab check: half of 16 in HSE06 were 0.12 to 2.3 eV where the measured activation energy is under 0.09, so a high one doesn't show that the real capture is slow."], "members": [{"member": "(+3/+2)", "note": "Its own record has further notes. DD-r²SCAN's rests on an extended curve.", "DD-r²SCAN": 0.05, "HISS": 0.06}, {"member": "(+2/+1)", "note": "Its own record has further notes.", "HSE06": 0.03, "HISS": 0.06, "r²SCAN": 0.0}, {"member": "(+1/0)", "note": "Its own record has further notes. HSE06's, DD-r²SCAN's and HISS's rest on an extended curve."}, {"member": "(0/-1)", "note": "HSE06's, DD-r²SCAN's, HISS's and r²SCAN's rest on an extended curve."}, {"member": "(-1/-2)", "note": "-2 is never the stable charge. Its own record has further notes. HSE06's, DD-r²SCAN's and HISS's rest on an extended curve."}, {"member": "(-2/-3)", "note": "-2 is never the stable charge. HSE06's is over 2.5. r²SCAN's rests on an extended curve."}, {"member": "(-4/-5)", "note": "-4 is never the stable charge. Its own record has further notes. In Ir_Zr(-4), Ir has left its site. In Ir_Zr(-5), Ir has left its site. HSE06's is over 2.5. r²SCAN's rests on an extended curve."}]}]}